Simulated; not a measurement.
{"film": "amorphous In₂O₃", "defect": "one added H", "method": "Plane-wave PAW DFT in VASP 6.6.1, with the potentials In_d, Ga_d_GW, Zn, O and H, at 450 eV, in a periodic amorphous cell of about 72 metal atoms, made self-consistent at the one k-point (¼, ¼, ¼). Each run begins with a rough one in PBEsol, which in a charged cell gives a BRMIX warning, as it starts from neutral atoms. Every run is a single point at a structure that r²SCAN relaxed in our DFT code, in a cell that a learned potential had quenched. A defect's structure is a minimum from a search about one site. It needn't be the lowest there, nor its charge the stable one. The cell has one defect for about 100 O, and a uniform background cancels any charge. Its O are matched to the perfect film's by the least movement, which also names any vacant site, and a distance from the defect is from the nearest of that site and its H. r²SCAN and LAK are meta-GGAs, and HSE06 is a screened hybrid. A quadrupole coupling, as NMR sees it, is C_Q = eQV_zz/h, where V_zz is the largest principal value in size of the electric field gradient at the nucleus, with the atoms at rest and no spin. η is that tensor's asymmetry, from 0 to 1, and near 1 the sign of C_Q means little. Q is 2.85783 for ²H, −25.58 for ¹⁷O, 772 for ¹¹⁵In, 107 for ⁷¹Ga and 122 for ⁶⁷Zn, in mb (Pyykkö, Mol. Phys. 116, 1328, 2018), the last good to 8%. The cores are frozen, so their polarisation is left out. The atoms described are any H, any hydroxyl's O, the nearest metal to any H on metal and, where electrons are trapped, the nearby metal or pair of metals whose spheres gain most s electrons in r²SCAN. Beside an H, those must also match the metals that hold the electrons in our DFT code. If that leaves no O or no metal, the most changed one is added, which is that within 4 Å whose 1s level the defect moves most, up or down. In, Ga and Zn count as bonded to O within 2.65, 2.35 and 2.5 Å, and to H within 2.45, 2.2 and 2.25, and H to O within 1.3.", "film's_making": "The film is modelled by 7 cubic, periodic and stoichiometric cells of 180 atoms, with no surface and no hydrogen of their own. A learned potential cooled each from a melt, at 30 K/ps from 1,900 to 700 K, at no pressure. Most compositions were cooled more slowly, but those like this one then tend to crystallise. 5 more of this film's cells were dropped for beginning to crystallise. r²SCAN relaxed the cells to zero pressure, though a cube keeps a shear stress of about 1 GPa, and aged them: it put a vacancy (neutral, and +2) or a proton at each O, or a hydride beside each metal atom, relaxed, undid that and relaxed again, and kept any form that was over 0.04 eV lower with no O–O or metal–metal bond. A wider search can still find lower ones. A sputtered or ALD film isn't made so, and its structure may differ.", "known_errors": "Against PySCF's r²SCAN with all electrons in 11 small molecules, the gradients at In, Ga and Zn were on average 10 to 12% too small with the usual potentials, and 2 to 4% with semicore ones, which free the next s and p shells. With either they were about 4% too small at O, and 3% too large at H. In four cells of amorphous InGaZnO₄, semicore potentials raised In's by 10%, Ga's by 9% and Zn's by 4%. No value here is corrected for that. In five defects' cells with the usual potentials, a cutoff of 600 eV or four k-points moved an element's in r²SCAN by under 1% on average. No larger cell was tried, and no second code has repeated a film.", "lab_check": "Against seven measured couplings of Zn, Ga and O in crystalline oxides and hydroxides, r²SCAN's median miss was 20%, which misses our bar of 15%, LAK's 20% and HSE06's 18%. r²SCAN's were 20 to 26% too small at three Ga, 43% at the one Zn, and up to 17% too large at three O. With semicore potentials, which we tried afterwards, its median miss was 18%. We found none at In or H, or in a film.", "series": "Quadrupole couplings: added H atoms in amorphous In₂O₃", "cell": {"name": "cell 3, site 100", "atoms_with_no_defect": "In72 O108", "side_Å": 13.46, "film's_density_g/cm³": 6.77}, "charge": "−1", "hydrogen_is": "H on metal", "atoms_within_4_Å_of_the_defect_or_described_below,_by_their_numbers_in_this_cell,_xyz_in_Å": "H 180: 0.00 0.00 0.00; In 40: -1.37 -1.10 -0.50; In 54: 0.20 0.85 1.84; O 100: 0.38 2.32 0.33; O 179: 0.26 -1.79 -1.69; In 10: 2.13 -1.19 -0.60; O 110: 2.23 -0.03 1.30; O 97: -1.88 0.42 1.87; O 95: -1.18 -2.39 1.08; O 176: 2.13 0.37 -1.94; O 140: -3.00 0.35 -0.76; In 63: 0.51 -0.33 -3.20; O 112: 0.40 -0.88 3.24; O 76: 1.82 -2.88 0.80; O 102: -0.89 1.45 -3.13; In 38: -2.04 -1.50 2.74; In 64: 2.14 -1.82 2.60; In 62: 2.08 3.19 -0.49; O 155: -2.81 -2.05 -1.82; In 20: -3.55 1.36 1.02", "about_this_form": ["This form came from a search for H on metal, which usually isn't the lowest at this charge: in r²SCAN a hydroxyl beside a metal–metal bond is often lower."], "nuclei": [{"nucleus": "²H of atom 180", "is": "an H on metal", "neighbours_(and_how_many_O_each_metal_has)": "In at 1.82 Å (4 O), In at 2.03 Å (5 O); nearest O at 2.37 and 2.47 Å", "C_Q_MHz": {"r²SCAN": 0.049, "LAK": 0.051, "HSE06": 0.05}, "η": {"r²SCAN": 0.49, "LAK": 0.49, "HSE06": 0.48}}, {"nucleus": "¹⁷O of atom 97", "is": "the most changed O within 4 Å", "neighbours_(and_how_many_O_each_metal_has)": "In at 2.10 Å (5 O), In at 2.11 Å (6 O), In at 2.13 Å (5 O)", "from_the_defect_Å": 2.68, "in_the_perfect_film": "In at 2.14 Å (5 O), In at 2.18 Å (5 O), In at 2.19 Å (6 O), In at 2.29 Å (5 O)", "moved_from_there_Å": 0.41, "in_the_perfect_film_in_r²SCAN": {"C_Q_MHz": -1.94, "η": 0.21}, "C_Q_MHz": {"r²SCAN": 4.58, "LAK": 4.23, "HSE06": 4.84}, "η": {"r²SCAN": 0.39, "LAK": 0.4, "HSE06": 0.41}}, {"nucleus": "¹¹⁵In of atom 40", "is": "the nearest metal to an H on metal", "neighbours": "O at 2.05, 2.13, 2.17 and 2.20 Å; H at 1.82 Å; nearest metal In at 3.24 Å", "from_the_defect_Å": 1.82, "in_the_perfect_film": "O at 2.03, 2.04, 2.15, 2.16 and 2.29 Å; nearest metal In at 3.16 Å", "moved_from_there_Å": 0.26, "in_the_perfect_film_in_r²SCAN": {"C_Q_MHz": 201, "η": 0.64}, "C_Q_MHz": {"r²SCAN": -132, "LAK": -136, "HSE06": -138}, "η": {"r²SCAN": 0.91, "LAK": 0.88, "HSE06": 0.92}}], "other_atoms_within_4_Å": {"columns": "the atom (and its neighbours), its distance from the defect in Å, C_Q in MHz in the perfect film in r²SCAN, the same here in r²SCAN, LAK and HSE06, and η here in r²SCAN", "rows": ["In 54 (5 O and 1 H, was 5 O) 2.03 -211 -156 -153 -165 0.50", "O 100 (In3) 2.37 4.96 5.74 5.41 6.05 0.49", "O 179 (In4, was In3) 2.47 3.63 -1.51 -1.50 -1.56 0.82", "In 10 (6 O) 2.51 -147 -202 -201 -213 0.91", "O 110 (In4) 2.59 -1.67 -2.13 -1.98 -2.25 0.27", "O 95 (In3) 2.87 4.89 5.41 4.97 5.71 0.24", "O 176 (In3) 2.90 1.87 3.61 3.31 3.85 0.48", "O 140 (In4) 3.12 2.28 2.39 2.22 2.53 0.17", "In 63 (6 O) 3.26 -277 -236 -235 -247 0.88", "O 112 (In4) 3.39 3.26 3.52 3.39 3.66 0.26", "O 76 (In4) 3.50 2.24 1.93 1.80 2.06 0.90", "O 102 (In4) 3.57 -2.97 -3.14 -2.92 -3.37 0.85", "In 38 (6 O) 3.73 299 286 286 301 0.61", "In 64 (5 O) 3.83 97 105 104 112 0.85", "In 62 (4 O) 3.83 -306 -275 -272 -293 0.83", "O 155 (In4) 3.92 -3.22 -2.64 -2.43 -2.83 0.65", "In 20 (5 O) 3.94 -205 172 170 180 0.99"]}, "run_times": ["r²SCAN ground state, with core levels and field gradients, in VASP, 2 runs (180 to 181 atoms): 461 to 617 s each on 16 vCPUs (Intel Xeon).", "LAK ground state, with core levels and field gradients, in VASP (181 atoms): 753 s on 16 vCPUs (AMD EPYC).", "HSE06 ground state, with core levels and field gradients, in VASP (181 atoms): 1,810 s on 16 vCPUs (Intel Xeon)."]}